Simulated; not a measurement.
{"material": "amorphous Si₅₈H₂₂C₂₀ at 1.937 g/cm³", "family": "covalent amorphous films", "design": {"base": "Si", "second": "H", "second_percent": 22, "third": "C", "third_percent": 20, "fourth": null, "fourth_percent": 0, "packing": 84}, "nominal_atomic_percent": {"C": 20.0, "H": 22.0, "Si": 58.0}, "method": "One cell of this glass, which learned potentials quenched from the melt and DFT then relaxed. One cell's values scatter about the glass's. Springs hindered gas molecules from forming while it was hot, and where there is Si they also hinder any O from bonding to C or H. The density is an input. So fast a quench leaves far more dangling bonds than a real film has, and the composition may really crystallise or unmix. VASP then calculated the cells in r²SCAN+rVV10 at one k-point, without spin. A cell counts as relaxed if no force is over 0.15 eV/Å. A learned potential proposes how the ions follow a strain or a field, and directions in which it slides are pinned. That can leave one cell's modulus a fifth too high. The moduli are Voigt's averages, an upper bound. Neighbours are counted within 0.4 Å of the sum of their covalent radii but not across four-membered rings, and their means are over the atoms other than hydrogen. The mean bond length averages each kind of bond's median, and leaves out bonds to hydrogen. The formation energy is from the elements' crystals and molecules, whose runs had their own cutoff and k-meshes, with no correction. The electrons' responses are plain r²SCAN's. The spectrum is of independent electrons on a finer mesh, with the empty bands raised by HSE06's shift. The index is at 633 nm, from ε∞ in a finite field, with that spectrum's dispersion. A defect's absorption can pull a cell's index below √ε∞.", "check_against_measurements": {"summary": "Against measurements on deposited films, at their measured densities, this method's mean error, and its root-mean-square error in a change, were: Young's modulus 15% high and 31% (9 cases, and 4 with no value); index 31% high and 76% (10 cases, and 7 with no value); dielectric constant κ 4% low and 23% (13 cases, and 1 with no value). Over amorphous materials of all sorts, they were 1% high and 2% for 50 bond lengths, and 1% high and 13% for 53 coordination numbers. The index did no better than predicting no change. No formation energy or thermal conductivity was compared.", "properties": {"Young's modulus": {"bar": "missed, with an error in a change of 31%, against a bar of 22% and 143% for predicting no change", "least_change_taken_as_resolved": "37%"}, "dielectric constant κ": {"bar": "missed, with an error in a change of 23%, against a bar of 15% and 40% for predicting no change", "least_change_taken_as_resolved": "27%"}, "mean bond length": {"bar": "missed, with an error in a change of 2.7% among films, against a bar of 2% and 22% for predicting no change", "least_change_taken_as_resolved": "4%"}, "mean coordination number": {"bar": "missed, with an error in a change of 13% (15% among films), against a bar of 10% and 69% for predicting no change", "least_change_taken_as_resolved": "17%"}}, "failed": {"refractive index": "an error in a change of 76%, against a bar of 3.5% and 18% for predicting no change"}}, "atoms_in_the_cell": {"C": 23, "H": 26, "Si": 68}, "density_g_per_cm3": 1.937, "youngs_modulus_gpa": 77.832, "mean_coordination": 3.835, "mean_bond_length_angstrom": 2.17, "formation_energy_ev_per_atom": 0.242, "pressure_gpa": -1.75, "bulk_modulus_gpa": 45.244, "shear_modulus_gpa": 32.075, "failures": [], "structure_from_the_learned_potential": {"cubic_cell_side_angstrom": 12.378, "positions_angstrom": {"C": [[12.083, 8.009, 0.613], [0.953, 8.892, 0.286], [2.687, 10.74, 7.243], [10.811, 0.441, 3.512], [11.191, 9.975, 9.189], [9.649, 1.574, 0.766], [0.3, 1.627, 1.331], [11.095, 11.352, 0.818], [6.719, 1.111, 11.816], [7.957, 11.146, 0.944], [1.842, 2.036, 10.958], [9.042, 11.677, 10.945], [11.689, 0.933, 11.001], [2.286, 8.708, 0.992], [11.27, 9.967, 10.538], [7.902, 8.902, 10.135], [3.906, 1.653, 0.618], [4.341, 0.235, 10.279], [9.335, 8.894, 0.271], [8.435, 9.556, 9.087], [0.968, 2.708, 1.808], [9.785, 9.928, 3.302], [0.295, 10.378, 4.37]], "H": [[0.324, 9.694, 5.221], [1.882, 10.102, 7.61], [3.007, 6.353, 9.737], [11.483, 10.914, 8.701], [5.244, 8.389, 7.959], [2.204, 8.765, 2.077], [1.777, 8.02, 6.151], [1.367, 2.114, 5.963], [4.098, 11.756, 10.915], [4.913, 6.773, 9.201], [1.15, 8.826, 11.589], [11.689, 8.298, 1.591], [3.572, 10.612, 7.866], [1.04, 11.158, 4.529], [1.278, 11.078, 1.953], [10.616, 7.365, 10.711], [2.932, 10.474, 6.216], [0.95, 0.479, 8.777], [0.583, 9.813, 3.483], [10.268, 8.957, 3.425], [2.38, 11.785, 7.268], [8.899, 7.722, 3.442], [0.847, 5.929, 9.143], [2.988, 9.484, 0.675], [3.831, 0.114, 9.321], [2.731, 7.747, 0.74]], "Si": [[8.202, 5.238, 7.123], [6.74, 4.692, 0.706], [5.082, 7.771, 6.619], [6.712, 1.901, 2.718], [8.938, 2.681, 2.131], [11.229, 7.02, 7.369], [3.036, 4.963, 0.466], [11.421, 3.9, 4.725], [6.201, 0.464, 10.057], [10.951, 11.14, 4.225], [0.506, 1.576, 9.685], [1.675, 3.926, 11.15], [11.049, 0.651, 1.735], [8.929, 5.365, 9.354], [0.889, 0.809, 12.125], [10.83, 8.486, 11.659], [0.714, 3.421, 6.281], [6.744, 5.751, 4.073], [9.853, 10.619, 6.277], [8.257, 10.092, 11.695], [3.665, 1.78, 11.177], [10.864, 11.647, 11.307], [9.175, 5.358, 1.543], [6.241, 0.885, 4.797], [8.876, 3.161, 10.243], [6.043, 5.63, 6.285], [8.326, 1.402, 5.677], [8.171, 7.414, 0.49], [11.799, 4.504, 11.401], [6.859, 2.95, 11.409], [4.355, 3.842, 5.942], [10.087, 5.676, 5.686], [2.03, 5.628, 2.449], [5.514, 0.859, 0.91], [2.19, 5.219, 9.244], [5.521, 7.537, 3.218], [4.666, 1.595, 6.464], [10.583, 2.36, 11.666], [0.535, 10.829, 0.694], [3.739, 4.064, 3.578], [5.038, 6.254, 0.051], [5.927, 4.044, 2.769], [2.888, 7.036, 6.041], [7.947, 2.989, 7.265], [6.177, 8.96, 4.902], [5.104, 3.579, 10.001], [7.777, 7.025, 10.563], [9.126, 0.089, 7.439], [10.08, 1.951, 4.156], [8.343, 10.062, 4.566], [6.279, 11.08, 4.004], [8.947, 6.273, 3.703], [6.25, 10.925, 1.628], [5.616, 5.973, 10.225], [8.159, 11.486, 9.315], [11.883, 3.21, 8.269], [2.925, 2.862, 1.585], [9.591, 10.309, 1.502], [6.024, 2.173, 8.347], [8.337, 0.35, 12.364], [5.995, 8.288, 1.087], [0.154, 4.312, 2.606], [10.023, 9.004, 8.011], [3.47, 6.603, 3.83], [2.498, 4.867, 6.928], [9.827, 2.136, 8.325], [11.537, 5.856, 0.892], [11.253, 5.337, 9.17]]}}, "structure_relaxed_by_dft": {"cubic_cell_side_angstrom": 12.378, "positions_angstrom": {"C": [[12.067, 8.021, 0.646], [0.953, 8.909, 0.323], [2.629, 10.606, 7.3], [10.814, 0.443, 3.505], [11.195, 10.014, 9.209], [9.684, 1.623, 0.764], [0.334, 1.625, 1.34], [11.102, 11.368, 0.816], [6.78, 1.2, 11.776], [7.978, 11.201, 0.931], [1.884, 2.021, 10.94], [9.08, 11.725, 10.931], [11.731, 0.96, 11.014], [2.257, 8.716, 1.09], [11.327, 9.996, 10.559], [7.852, 8.962, 10.15], [3.917, 1.655, 0.619], [4.383, 0.209, 10.303], [9.323, 8.91, 0.254], [8.421, 9.615, 9.105], [0.99, 2.731, 1.8], [9.783, 9.937, 3.299], [0.306, 10.365, 4.352]], "H": [[0.341, 9.721, 5.236], [1.806, 9.985, 7.659], [2.857, 6.403, 9.671], [11.455, 10.966, 8.717], [5.213, 8.352, 7.952], [2.119, 8.794, 2.172], [1.715, 7.942, 6.11], [1.409, 2.118, 5.84], [4.14, 11.734, 10.951], [4.804, 6.831, 9.193], [1.184, 8.81, 11.632], [11.634, 8.36, 1.597], [3.488, 10.497, 7.965], [1.082, 11.131, 4.457], [1.27, 11.083, 1.968], [10.648, 7.375, 10.715], [2.914, 10.298, 6.293], [0.998, 0.416, 8.797], [0.553, 9.752, 3.482], [10.26, 8.951, 3.391], [2.326, 11.653, 7.272], [8.86, 7.778, 3.505], [0.86, 5.817, 9.082], [2.989, 9.48, 0.798], [3.863, 0.083, 9.346], [2.701, 7.743, 0.867]], "Si": [[8.084, 5.133, 7.037], [6.77, 4.725, 0.647], [5.057, 7.753, 6.604], [6.709, 1.903, 2.715], [8.934, 2.665, 2.162], [10.58, 6.731, 7.805], [3.074, 5.001, 0.432], [11.404, 3.893, 4.737], [6.231, 0.477, 10.038], [10.967, 11.142, 4.22], [0.548, 1.54, 9.67], [1.742, 3.908, 11.167], [11.066, 0.669, 1.729], [8.92, 5.554, 9.214], [0.942, 0.808, 12.143], [10.836, 8.51, 11.664], [0.747, 3.401, 6.225], [6.761, 5.728, 4.035], [9.84, 10.631, 6.261], [8.261, 10.153, 11.685], [3.706, 1.764, 11.172], [10.893, 11.68, 11.313], [9.219, 5.409, 1.574], [6.195, 0.9, 4.787], [9.038, 3.317, 10.234], [5.964, 5.598, 6.221], [8.305, 1.34, 5.602], [8.143, 7.44, 0.458], [11.889, 4.48, 11.519], [6.955, 3.034, 11.33], [4.376, 3.785, 5.918], [10.012, 5.605, 5.709], [2.042, 5.617, 2.415], [5.568, 0.902, 0.884], [2.305, 5.098, 9.217], [5.545, 7.535, 3.223], [4.567, 1.515, 6.471], [10.639, 2.413, 11.691], [0.549, 10.846, 0.692], [3.774, 4.069, 3.585], [5.051, 6.304, 0.023], [5.934, 4.05, 2.698], [2.874, 7.009, 6.022], [7.894, 2.902, 7.183], [6.154, 8.985, 4.918], [5.126, 3.608, 9.963], [7.701, 7.075, 10.522], [9.158, 0.134, 7.423], [10.086, 1.948, 4.186], [8.312, 10.039, 4.552], [6.301, 11.094, 3.972], [8.951, 6.327, 3.724], [6.25, 10.959, 1.59], [5.558, 6.021, 10.17], [8.171, 11.553, 9.301], [11.944, 3.132, 8.219], [2.943, 2.882, 1.586], [9.6, 10.338, 1.498], [6.002, 2.147, 8.301], [8.376, 0.408, 12.344], [5.984, 8.304, 1.092], [0.15, 4.313, 2.619], [9.989, 9.077, 8.072], [3.476, 6.604, 3.794], [2.517, 4.828, 6.879], [9.806, 2.225, 8.289], [11.595, 5.931, 0.917], [11.675, 5.251, 9.24]]}}, "run_times": ["melt and quenches on learned NEPs in LAMMPS, and an anneal on PET-MAD-S 1.6, 6 runs (117 to 119 atoms): 4,196 to 8,989 s each on 4 vCPUs (AMD EPYC).", "r²SCAN+rVV10 relaxation in VASP, 6 runs (117 to 119 atoms): 491 to 2,483 s each on 16 vCPUs (AMD EPYC, Intel Xeon).", "r²SCAN response to a field in VASP, 4 runs (117 to 119 atoms): 1,793 to 1,893 s each on 16 vCPUs (AMD EPYC).", "r²SCAN+rVV10 force constants in VASP, 4 runs (117 to 119 atoms): 738 to 928 s each on 16 vCPUs (AMD EPYC, Intel Xeon).", "r²SCAN+rVV10 elastic constants in VASP, 6 runs (117 to 119 atoms): 904 to 1,941 s each on 16 vCPUs (AMD EPYC, Intel Xeon).", "HSE06 levels in VASP, 4 runs (117 to 119 atoms): 106 to 222 s each on 16 vCPUs (AMD EPYC, Intel Xeon).", "r²SCAN optical spectrum in VASP, 4 runs (117 to 119 atoms): 557 to 916 s each on 16 vCPUs (AMD EPYC)."]}